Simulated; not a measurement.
{"formula": "V3OF11", "space_group": "P2_1", "property": "relaxed structure and formation energy", "method": {"name": "r²SCAN+U+rVV10 (U = 1 eV on V)", "program": "dft", "known_error": "On oxides and halides with a U in our tests, it missed measured formation enthalpies by 0.03 eV per atom and volumes by 2% on average; but in 131 F-rich crystals, r²SCAN+rVV10, mostly without a U, made every volume smaller than the measured one, by 6% on average. Its competing phases and elements may have used any of our builds. Put on one zero, their energies agreed within 0.13 meV per atom in nine of ten, but about one magnetic run in fifty ended in another state."}, "notes": ["DFT took every step of the relaxation. No distortion of lower symmetry was looked for, except any that an order of spins or orbitals brings, so the crystal may be unstable against one.", "The hull is built from a list of measured and predicted phases of these elements, in the same method. Most of those were relaxed by a learned potential and then loosely by DFT, which in a few left the potential's cell as it was.", "The energies of the metals with a U, and of O₂, F₂ and Cl₂, each have a shift that is fitted to measured formation enthalpies.", "In our tests on fluorides of Cr and Co, the method favoured the metal's higher valence by about 0.2 eV per metal atom, which bears on the energy above the hull.", "A label such as V1 counts that element's sites, in the structure's order.", "The formation energy is relative to V's fitted energy, O₂'s fitted energy and F₂'s fitted energy.", "In our tests on five chlorides and bromides, the gap in r²SCAN with a U was up to 1.5 eV too narrow. We have tested no fluoride, whose gap may be several eV too narrow.", "r²SCAN+U+rVV10 can choose the wrong magnetic order, or give one to a crystal that really has none.", "A U can give moments to a compound with one d electron that really has none, as it does the metal SrVO₃, and VO₂, whose ions really pair."], "caution": "Some of these results are doubtful; see the notes after them.", "values": {"formation_energy_eV_per_atom": -2.878, "energy_above_hull_meV_per_atom": 5, "band_gap_eV": 2.11, "gap_is_direct": false, "least_direct_gap_eV": 2.17, "density_g_per_cm3": 3.43, "volume_Å3_per_atom": 12.19, "magnetic_order": "ferrimagnetic", "kind_of_order_is_decided_in_this_method": true, "net_moment_μB_per_formula_unit": 0.0, "dimensions_of_bonding": 2, "is_polar": true, "nearest_neighbours_Å": {"V–O": 1.61, "V–F": 1.73}, "neighbours": {"V1 and V3": "6 F at 1.73 to 1.94 Å [VF₆ octahedron, uneven bonds]", "V2": "2 O at 1.61 and 2.05 Å and 4 F (3 at 1.73 to 1.78 and 1 at 2.29 Å) [VO₂F₄ octahedron, uneven bonds, angles 76 to 104°]", "O": "2 V at 1.61 and 2.05 Å (138° apart)", "F1": "2 V at 1.78 and 2.29 Å (150° apart)", "F2, F4, F5, F8, F9 and F11": "1 V at 1.73 to 1.74 Å", "F3, F6, F7 and F10": "2 V at 1.92 to 1.94 Å (143° apart)"}, "shortest_distances_of_other_pairs_Å": {"V–V": 3.42}, "lowest_mixture_of_other_formulas": [{"formula": "VF4", "space_group": "P2_1/c", "share_of_atoms": 0.667, "formation_energy_eV_per_atom": -2.982}, {"formula": "VOF3", "space_group": "P2_1/c", "share_of_atoms": 0.333, "formation_energy_eV_per_atom": -2.685, "structure_is_from": "the Materials Project"}], "energy_above_that_mixture_meV_per_atom": 5}, "structure": {"cell": {"a": 5.364, "b": 4.965, "c": 13.881, "beta": 98.45}, "sites": [["V", "2a", 0.0828, 0, 0.1664], ["V", "2a", 0.2854, 0.5607, 0.5091], ["V", "2a", 0.4171, 1.0002, 0.8336], ["O", "2a", 0.4534, 0.2224, 0.4634], ["F", "2a", 0.066, 0.8051, 0.5377], ["F", "2a", 0.0629, 0.8719, 0.0497], ["F", "2a", 0.1059, 0.1907, 0.7993], ["F", "2a", 0.1056, 0.1132, 0.2849], ["F", "2a", 0.217, 0.617, 0.3848], ["F", "2a", 0.2286, 0.6907, 0.8679], ["F", "2a", 0.2684, 0.3074, 0.1324], ["F", "2a", 0.2688, 0.3622, 0.611], ["F", "2a", 0.3961, 0.8712, 0.7169], ["F", "2a", 0.3976, 0.8071, 0.201], ["F", "2a", 0.4402, 0.1148, 0.952]], "relaxed_in": "r²SCAN+U+rVV10 (U = 1 eV on V)", "before_relaxation": {"source": "a calculated one from the Materials Project", "space_group": "P2_1", "cell": {"a": 5.365, "b": 5.065, "c": 14.11, "beta": 99.63}, "sites": [["V", "2a", 0.086, 0, 0.1663], ["V", "2a", 0.2818, 0.5595, 0.5077], ["V", "2a", 0.414, 1, 0.8334], ["O", "2a", 0.4661, 0.2422, 0.4664], ["F", "2a", 0.0462, 0.7845, 0.5348], ["F", "2a", 0.0563, 0.8872, 0.0484], ["F", "2a", 0.1015, 0.1916, 0.8037], ["F", "2a", 0.1192, 0.0989, 0.2858], ["F", "2a", 0.2019, 0.6093, 0.3839], ["F", "2a", 0.2272, 0.6915, 0.8634], ["F", "2a", 0.2697, 0.3066, 0.1365], ["F", "2a", 0.2851, 0.3736, 0.6124], ["F", "2a", 0.3852, 0.8862, 0.7156], ["F", "2a", 0.4019, 0.8063, 0.1966], ["F", "2a", 0.4485, 0.0997, 0.9529]]}}, "notes_on_the_results": {"notes": ["Through their 6 F, V1 and V3 each share corners with 4 V (V–F–V 143°). Through its 2 O and 4 F, V2 shares corners with 4 V (V–O/F–V 138 to 150°).", "The strongest bonds, judged by their lengths, form layers, and the shortest contact between those is O–F at 2.84 Å.", "Another structure of this formula, one from the Materials Project in space group Pc, lies 3 meV per atom below the crystal, which counts as a tie, and has nearly the same volume.", "Its opposed V moments are equal, as in an antiferromagnet, and it counts as ferrimagnetic only because no symmetry relates their sites.", "Occupations of the d shells' natural orbitals, out of 1 for each spin, with U = 1 eV on V: V1, majority 0.98, 0.32, 0.23 × 2, 0.21 and minority 0.29, 0.21, 0.19, 0.18, 0.09; V2, 0.37, 0.32, 0.31, 0.29, 0.23 in both spins; V3, majority 0.98, 0.32, 0.23, 0.22, 0.21 and minority 0.29, 0.21, 0.19, 0.18, 0.09.", "The electrons with a U may settle in several states, and this is the lowest that a search found in this cell.", "The band gap runs from the top of the valence bands at the zone-boundary point k = (0.5, 0, −0.5) in the spin of the positive moments to the bottom of the conduction bands at a point near k = (0.14, 0, −0.51) in the other. The least direct gap within one spin lies at a point near k = (0.46, 0.36, −0.46). Here k is in the reciprocal axes of the conventional cell."]}, "run_times": {"relaxation_and_ground_state": ["The learned potential PET-OMat, first guess at the structure, which DFT may not use (30 atoms): 14 s on 4 vCPUs (AMD EPYC).", "r²SCAN+U+rVV10 single point, 54 runs: from 7 s (30 atoms, 32 k-points, light settings) to 56 s (30 atoms, 32 k-points, spin-polarised, light settings) on 16 vCPUs, summing to 23 min.", "r²SCAN+U+rVV10 search for the lowest filling of the orbitals, 4 runs (30 atoms, 9 k-points, spin-polarised, light settings): 44 s to 3.0 min each on 4 vCPUs (AMD EPYC), summing to 6.8 min.", "r²SCAN+U+rVV10 relaxation, 10 runs (30 atoms, spin-polarised): from 22 s (32 k-points, 2 steps) to 3.0 min (112 k-points, 6 steps) on 16 vCPUs (AMD EPYC), summing to 14 min.", "r²SCAN+U+rVV10 single point with band energies, 3 runs (30 atoms, 112 k-points, spin-polarised): from 39 s (bands at 10 k-points) to 82 s (bands at 31 k-points) on 16 vCPUs, summing to 3.1 min.", "Together these used 11 vCPU-hours."]}}